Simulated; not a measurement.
{"formula": "SrYCuTeS2", "space_group": "Cmcm", "property": "Seebeck coefficient against doping and temperature", "of": {"carriers": "holes"}, "method": {"name": "Boltzmann equation at a constant relaxation time, on HSE06's bands with spin–orbit coupling, as our own script fitted them to its levels and r²SCAN's", "program": "The DFT code and BoltzTraP2 26.3.1", "known_error": "In our tests on 16 doped crystals with gaps under 1 eV in r²SCAN, it missed 66 measured coefficients by 20 μV/K in the median, and nine in ten by under 70. Our checks add no k-points between the lines that a note describes, so a value can occasionally be off by several times what they show, above all where many bands cross near an edge, as in a supercell."}, "notes": ["Each mass is that of one parabolic band with as many holes and the same conductivity or Seebeck coefficient.", "While one sign of carrier conducts, the coefficient depends on how the relaxation time changes with energy, and not on its length. The second set of values has scattering in proportion to the density of states, which in doped crystals missed measurements by more, nearly always falling short, and sometimes had the wrong sign.", "The highest power factor is sought among the dopings of 10¹⁷ to 10²¹ per cm³ that give the coefficient the carriers' own sign, and leave the Fermi level within 0.5 eV of the gap.", "Doping only moves the Fermi level in the static crystal's bands, which is crude at 10²¹ per cm³. Phonon drag and polarons are left out, and whether the crystal can be so doped or so heated isn't calculated.", "The remaining notes are on the crystal's structure and ground state.", "r²SCAN+rVV10 puts Cu's and Ag's filled d levels too high, so such a compound's gap is typically 0.6 to 1.1 eV too narrow, and can close."], "caution": "Some of these results are doubtful; see the notes after them.", "values": {"net_doping_per_cm3": [1e+18, 1e+19, 1e+20, 1e+21], "seebeck_coefficient_microvolt_per_K": {"300 K": [519, 321, 130, 17], "600 K": [583, 385, 189, 38], "900 K": [621, 423, 226, 62]}, "seebeck_coefficient_with_scattering_by_density_of_states_microvolt_per_K": {"300 K": [499, 303, 119, 5], "600 K": [567, 369, 174, 9], "900 K": [600, 402, 205, 20]}, "seebeck_coefficient_by_axis_microvolt_per_K": {"a": {"300 K": [520, 323, 131, 17], "600 K": [585, 387, 191, 38], "900 K": [623, 425, 228, 60]}, "b": {"300 K": [null, null, null, null], "600 K": [null, null, null, null], "900 K": [null, null, null, null]}, "c": {"300 K": [515, 317, 125, 14], "600 K": [576, 378, 181, 37], "900 K": [613, 415, 218, 69]}}, "conductivity_over_relaxation_time_1e18_per_ohm_m_s": {"300 K": [0.059, 0.58, 5.6, 39], "600 K": [0.054, 0.54, 5.3, 38], "900 K": [0.051, 0.5, 4.9, 37]}, "conductivity_over_relaxation_time_by_axis_1e18_per_ohm_m_s": {"a": {"300 K": [0.14, 1.4, 13, 99], "600 K": [0.13, 1.3, 13, 96], "900 K": [0.12, 1.2, 12, 91]}, "b": {"300 K": [null, null, null, null], "600 K": [null, null, null, null], "900 K": [null, null, null, null]}, "c": {"300 K": [0.037, 0.36, 3.4, 18], "600 K": [0.033, 0.32, 3.1, 19], "900 K": [0.029, 0.29, 2.8, 19]}}, "undoped_seebeck_coefficient_microvolt_per_K": {"900 K": 111}, "undoped_seebeck_coefficient_with_scattering_by_density_of_states_microvolt_per_K": {"900 K": -55}, "undoped_seebeck_coefficient_by_axis_microvolt_per_K": {"a": {"900 K": 215}, "b": {"900 K": -952}, "c": {"900 K": 42}}, "undoped_conductivity_over_relaxation_time_1e18_per_ohm_m_s": {"900 K": 0.0013}, "undoped_conductivity_over_relaxation_time_by_axis_1e18_per_ohm_m_s": {"a": {"900 K": 0.0028}, "b": {"900 K": 0.00023}, "c": {"900 K": 0.00079}}, "undoped_carriers_of_each_sign_per_cm3": {"900 K": 1.4e+16}, "fermi_level_below_the_valence_band_top_eV": {"300 K": [-0.09, -0.03, 0.05, 0.35], "600 K": [-0.24, -0.12, 0.02, 0.34], "900 K": [-0.4, -0.22, -0.02, 0.33]}, "conductivity_mass_in_electron_masses": {"300 K": [0.48, 0.48, 0.5, 0.72], "600 K": [0.52, 0.52, 0.53, 0.74], "900 K": [0.56, 0.56, 0.57, 0.77]}, "seebeck_mass_in_electron_masses": {"300 K": [1.2, 1.2, 1.1, 0.56], "600 K": [1.0, 1.0, 0.94, 0.63], "900 K": [0.9, 0.89, 0.86, 0.7]}, "highest_power_factor_over_relaxation_time_1e10_W_per_m_K2_s": {"300 K": 10, "600 K": 19, "900 K": 27}, "doping_at_that_power_factor_per_cm3": {"300 K": 6e+19, "600 K": 1e+20, "900 K": 2e+20}, "seebeck_coefficient_at_that_power_factor_microvolt_per_K": {"300 K": 166, "600 K": 170, "900 K": 172}, "gap_of_these_bands_eV": 1.42}, "structure": {"cell": {"a": 4.014, "b": 13.889, "c": 10.936}, "sites": [["Sr", "4c", 0, 0.2136, 0.25], ["Y", "4a", 0, 0, 0], ["Cu", "4c", 0, 0.5209, 0.25], ["Te", "4c", 0, 0.9007, 0.25], ["S", "8f", 0, 0.3796, 0.5799]], "relaxed_in": "r²SCAN+rVV10", "starting_structure": "a calculated one from the Open Quantum Materials Database"}, "ground_state": {"method": "r²SCAN+rVV10", "program": "dft", "energy_above_hull_meV_per_atom": 67, "magnetic_order": "none"}, "notes_on_the_results": {"notes": ["The bands are r²SCAN's, corrected by a fit to HSE06's own levels at 36 k-points. Near the edges the fit misses a point that is left out of it by about 2 meV, on average.", "The bands have a gap of 1.42 eV, against a gap of 0.97 eV in r²SCAN with spin–orbit coupling.", "Within 0.3 eV of their top, the valence bands have maxima at Γ (one valley).", "The sums count the calculated bands' states within 1.2 eV of the band edges, with BoltzTraP2's limit on the Fermi function's argument (fd._FD_XMAX) set to 60. For the second set, our script finds the mean squared velocity at each energy in bins of 0.005 meV, on up to eight randomly shifted k-meshes.", "BoltzTraP2 interpolated the bands from 317 k-points that symmetry leaves distinct, and misses further points near the edges by about 1 meV. The crystal's lattice planes lie up to 10.9 Å apart, so each k-point near a band edge was put on a line of 12 across the zone, at right angles to those planes. As a check, the sums were repeated with lines of half as many, and with a Fourier series that is smoother from one line to the next, each time with other random shifts. That changes the given tables of Seebeck coefficients and conductivities by 5% or less, with a coefficient's size taken as at least 86 μV/K and at most 500. Any that it changes by over 5%, or doesn't give, is null, as is an axis's coefficient wherever its conductivity is. So is any mass or power factor that rests on one, or itself changes by over 10%, or whose best doping isn't settled. The values along an axis are null wherever it conducts under 2% as well as the best, since the fit's errors of a few meV can exceed the bands' own dispersion along it.", "The undoped values hang on the gap, and the coefficient above all on the assumption that electrons and holes have the same relaxation time. At 900 K the two sets disagree even in its sign, so the bands alone don't settle it. At 900 K they hold only for a perfect crystal, since a real one's defects can outnumber so few carriers. At 300 and 600 K so few carriers cross the gap that they aren't given.", "The values without an axis are for grains of all orientations side by side. It can conduct under 5% as well along b as it does at best, so the coefficient there is of little use, and a few carriers of the other sign can set it."]}, "run_times": {"this_property": ["r²SCAN single point, 2 runs (12 atoms): 19 s (48 k-points) and 20 s (144 k-points) on 4 vCPUs (AMD EPYC).", "r²SCAN single point with band energies, 2 runs (12 atoms, 48 k-points): 12 s (bands at 8 k-points) and 22 s (bands at 52 k-points) on 4 vCPUs (AMD EPYC).", "r²SCAN+SOC single point with band energies, 6 runs (12 atoms, 48 k-points): from 8 s (bands at 6 k-points) to 56 s (bands at 68 k-points) on 16 vCPUs, summing to 2.6 min.", "Gaussian-process model of a hybrid's correction to the bands, 3 runs: 1 to 2 s each on 4 vCPUs (AMD EPYC), summing to 4 s.", "HSE06+SOC single point with band energies, 2 runs (12 atoms, 12 k-points, light settings): 71 s (bands at 18 k-points) and 3.0 min (bands at 12 k-points) on 16 vCPUs.", "r²SCAN+SOC single point with band energies, 2 runs (12 atoms, 48 k-points, bands at 66 k-points): 67 to 69 s each on 16 vCPUs (Intel Xeon).", "BoltzTraP2, band interpolation and Boltzmann transport, 3 runs (12 atoms, 6 bands): from 10 s (248 irreducible k-points) to 11 s (317 irreducible k-points) on 4 vCPUs (AMD EPYC), summing to 31 s.", "BoltzTraP2, band interpolation and search for valleys (12 atoms, 6 bands, 191 irreducible k-points): 4 s on 4 vCPUs (AMD EPYC).", "Together these used 2.5 vCPU-hours."]}}